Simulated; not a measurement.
{"series": "Knocking Ru, kicked with any ligands of its own, off bare Ru(0001), along the normal, after a modification (12 in the cell, or 15.9 per nm²)", "what_changes": "the modifier, and with it the site", "about": "These values are gathered from the members' own records, and the series may have further members that aren't given here. A pair of members is compared in the methods that have both. The methods disagree on it if two put it in opposite orders, each by more than any stated margin, and it's otherwise too close to tell if one is within that margin. Signs are counted likewise. A percentage is null where the mean size is within the margin. Agreement between methods doesn't show that they're right.", "quantities": [{"quantity": "the least kick that takes it off, in eV", "methods_and_checks": ["Molecular dynamics in r²SCAN in VASP, on few k-points, with each threshold found to within 3%. Where surfaces are compared, each has one site, chosen for its few bonds to the host, and beside a foreign atom if any is. It needn't be the easiest site. A group's atoms all get the same velocity, and the threshold for a recoil of just one of them could be quite different. A sample was searched again in other functionals. Three thresholds in r²SCAN were checked against electron-beam damage. A threshold's largest part is the energy to free an atom, which was checked by 24 elements' cohesive energies, without zero-point or spin–orbit terms. In r²SCAN those are a mean of 0.36 eV (6%) off, and the differences between elements 0.51 eV (25%), of which 94% have the right sign. The three thresholds meet the marks that were set beforehand, but those differences miss theirs, of 20%, so a comparison between elemental solids is rough."], "members": [{"member": "added Cl: RuCl₃ from atom 52, with 3 bonds to Cl", "note": "RuCl₄ leaves. Its own record lists doubts.", "r²SCAN": 1.89}, {"member": "added O: Ru from atom 30, with 12 bonds to O and Ru", "note": "It probably has to squeeze past another atom.", "r²SCAN": 9.13}]}, {"quantity": "the frozen removal energy, in eV", "methods_and_checks": ["In VASP, on few k-points. The energy to take the kicked atoms far away with every atom frozen, theirs and the slab's, as single points on the r²SCAN structure. The slab and the free atoms are each neutral, and each the lowest that a few starting spins led to. The other methods start from r²SCAN's electronic states, and only rVV10 has long-range dispersion. Nothing relaxes, so it's more than a desorption energy. It can't be measured."], "members": [{"member": "added Cl: RuCl₃ from atom 52, with 3 bonds to Cl", "note": "Its own record lists doubts.", "r²SCAN": 2.54, "r²SCAN+rVV10": 3.05, "PBEsol": 2.91, "RPBE": 1.47}, {"member": "added O: Ru from atom 30, with 12 bonds to O and Ru", "r²SCAN": 8.89, "r²SCAN+rVV10": 9.33, "PBEsol": 10.43, "RPBE": 7.72}], "agreement": {"margin": 0.1, "all methods": {"on_each_member's_sign": {"agree": 2, "disagree": 0}, "on_each_pair's_order": {"agree": 1, "disagree": 0}}, "r²SCAN+rVV10 against r²SCAN": {"on_each_member's_sign": {"agree": 2, "disagree": 0}, "on_each_pair's_order": {"agree": 1, "disagree": 0}, "mean_difference": 0.475, "mean_absolute_difference_as_percent_of_the_mean_size": 8.3, "mean_absolute_difference_in_changes_between_members_as_percent_of_their_mean_size": 1.1}, "PBEsol against r²SCAN": {"on_each_member's_sign": {"agree": 2, "disagree": 0}, "on_each_pair's_order": {"agree": 1, "disagree": 0}, "mean_difference": 0.955, "mean_absolute_difference_as_percent_of_the_mean_size": 16.7, "mean_absolute_difference_in_changes_between_members_as_percent_of_their_mean_size": 18.4}, "RPBE against r²SCAN": {"on_each_member's_sign": {"agree": 2, "disagree": 0}, "on_each_pair's_order": {"agree": 1, "disagree": 0}, "mean_difference": -1.12, "mean_absolute_difference_as_percent_of_the_mean_size": 19.6, "mean_absolute_difference_in_changes_between_members_as_percent_of_their_mean_size": 1.6}}}]}